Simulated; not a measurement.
{"formula": "NbIrCuAl", "space_group": "F-43m", "property": "refractive index and optical absorption", "method": {"name": "r²SCAN by independent particles, moved to HSE06's gap, without excitons, local fields, phonons or spin–orbit coupling", "program": "dft", "known_error": "In our tests on 54 crystals with direct gaps over 1.2 eV, it missed the refractive index measured below the gap by 3% on average, while Abbe numbers were about a quarter too high, and absorption near the edge was often only half the measured."}, "notes": ["If p, d or f levels of Ir form a band edge, spin–orbit coupling mixes them, which can brighten a weak or forbidden transition, though not one that parity forbids.", "The onsets share the error of HSE06's gap. In our tests on nine compounds of Pd, Pt or Ir without moments, none an oxide, fluoride or chloride, HSE06 missed the measured gap by 0.3 eV on average, either way.", "Coordinates of k are in the reciprocal axes of the conventional cell.", "The remaining notes are on the crystal's structure and ground state.", "In an intermetallic compound, boride, carbide or silicide of a transition metal, the gap in r²SCAN can be too wide as well as too narrow."], "caution": "Some of these results are doubtful; see the notes after them.", "structure": {"cell": {"a": 6.161}, "sites": [["Nb", "4a", 0, 0, 0], ["Ir", "4c", 0.25, 0.25, 0.25], ["Cu", "4d", 0.75, 0.75, 0.75], ["Al", "4b", 0.5, 0.5, 0.5]], "relaxed_in": "r²SCAN", "starting_structure": "a calculated one from the Open Quantum Materials Database"}, "values": {"refractive_index_at_long_wavelengths": 4.92, "electronic_permittivity": 24.2, "refractive_index_at_589_nm": 6.01, "abbe_number": null, "onset_of_direct_absorption_at_1_per_μm_eV": 1.57, "onset_above_band_gap_eV": 1.04, "onset_of_direct_absorption_at_10_per_μm_eV": 1.58, "direct_absorption_at_589_nm_per_μm": 45, "efficiency_of_an_ideal_solar_cell_0.5_μm_thick_by_direct_absorption_percent": 5.9}, "ground_state": {"method": "r²SCAN", "program": "dft", "energy_above_hull_meV_per_atom": 38, "magnetic_order": "none"}, "notes_on_the_results": {"notes": ["Every transition is moved up by 0.49 eV, which makes the least direct gap 1.57 eV, as in HSE06. The band gap in HSE06 is 0.52 eV, and without phonons nothing is absorbed between the two.", "The transition across r²SCAN's least direct gap, at a point near k = (0.67, 0.67, 0), is weak: its Kane energy 2|p|²/m is 0.33 eV, as a mean over polarisations. The first transition at that point whose mean Kane energy is 1 eV or more lies 1.10 eV higher. But absorption is strong just above that gap, so the transition across the least direct gap doesn't describe the edge.", "Up to 9 eV, the mean ε₂, smoothed by 0.1 eV, has peaks of 50 at 2.5 eV and 23 at 4.7 eV.", "Light of 589 nm lies above the direct gap, so the index there is the real part of a complex one, which we haven't tested and which can change fast with the wavelength. The index doesn't rise from 656 nm to 486, where it is 6.01 and 4.45, so it has no Abbe number.", "Sunlight (AM1.5G) offers 66.0 mA/cm² above the band gap of 0.52 eV, of which a film 500 nm thick on a mirror, with no reflection at its front, absorbs 26.6 by direct transitions. With only the radiative loss of a perfect absorber with that gap, a film's efficiency would be 5.9%. With so indirect a gap a real film also absorbs with a phonon's help, as silicon does, and could be far more efficient.", "Spin–orbit coupling, which is left out, narrows the least direct gap by 0.12 eV, and may move the onsets by as much."]}, "run_times": {"this_property": ["HSE06 single point with band energies (4 atoms, 6×6×6 k-mesh, bands at 2 k-points): 10 s on 16 vCPUs (AMD EPYC).", "r²SCAN single point with independent-particle optics (4 atoms, 8×8×8 k-mesh, 50 bands, k·p interpolation between the k-points): 20 s on 4 vCPUs (AMD EPYC).", "r²SCAN single point with independent-particle optics (4 atoms, 8×8×8 k-mesh, 1 k-point for the optics, 17 empty bands): 9 s on 4 vCPUs (AMD EPYC).", "Together these used 4.6 vCPU-minutes."]}}